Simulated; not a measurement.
{"formula": "Ca3Ga5", "space_group": "Cmcm", "property": "surface energy and work function", "of": {"face": "(1 0 0)", "termination": "Ca3Ga5, with Ca3Ga5 at 2.21 Å beneath it as cut"}, "method": {"name": "r²SCAN on a slab", "program": "dft", "known_error": "In our r²SCAN tests, work functions were 0.2 eV too low on average and up to 0.7 (37 faces of 16 crystals), and five elements' mean surface energies within 21% of measurement; compounds' are untested."}, "notes": ["The surface stress is rough: in our test on one face of a metal, it went from 0.8 to 1.9 N/m with the mesh and the thickness.", "The cut breaks 27.5 Ca–Ga (3.09 to 3.32 Å), 5.0 Ca–Ca (3.85 Å) and 5.0 Ga–Ga (2.62 Å) bonds per nm², for the two new faces together.", "The slab is bare and stoichiometric. A learned potential (PET-OMat) chose its cut and starting positions, from which r²SCAN relaxed it. A reconstruction may have been missed, and no other thickness was tried."], "values": {"surface_energy_J_per_m2": 0.99, "work_function_eV": 3.52, "tensile_surface_stress_averaged_over_directions_N_per_m": 1.0, "outer_atoms_move_out_from_slab_middle_A": {"Ca": 0.08, "Ga": {"least": -0.15, "greatest": 0.13}}}, "structure": {"cell": {"a": 4.424, "b": 10.715, "c": 14.946}, "sites": [["Ca", "4c", 0, 0.1294, 0.25], ["Ca", "8f", 0, 0.4107, 0.1094], ["Ga", "4c", 0, 0.8353, 0.25], ["Ga", "8f", 0, 0.116, 0.0335], ["Ga", "8f", 0, 0.2922, 0.5996]], "relaxed_in": "r²SCAN", "starting_structure": "a calculated one from the Materials Project", "slab": {"atoms": 80, "thickness_A": 11.1, "surface_cell": {"a": 10.71, "b": 14.95, "gamma": 90.0}}}, "ground_state": {"method": "r²SCAN", "program": "dft", "energy_above_hull_meV_per_atom": 0, "magnetic_order": "none"}, "run_times": {"this_property": ["The learned potential PET-OMat, first guess at the structure, which DFT may not use (16 atoms): 9 s on 4 vCPUs (AMD EPYC).", "The learned potential PET-OMat, screening and relaxations of candidate slabs, 3 runs (at most 112 atoms): from 35 s (1 face) to 4.3 min (14 faces) on 16 vCPUs (AMD EPYC), summing to 5.5 min.", "r²SCAN relaxation in a fixed cell, 3 runs (cell with vacuum, 4 steps): from 24 s (32 atoms, 27 k-points) to 2.2 min (80 atoms, 12 k-points) on 16 vCPUs (Intel Xeon), summing to 3.2 min.", "r²SCAN single point, 6 runs: from 46 s (32 atoms, 52 k-points, cell with vacuum) to 3.1 min (80 atoms, 24 k-points, cell with vacuum) on 16 vCPUs (Intel Xeon), summing to 8.0 min.", "Together these used 4.5 vCPU-hours.", "These runs were for 3 cuts of its faces together."]}}